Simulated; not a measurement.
{"formula": "Rh2TeO6", "space_group": "P4_2/mnm", "property": "Seebeck coefficient against doping and temperature", "of": {"carriers": "electrons"}, "method": {"name": "Boltzmann equation at a constant relaxation time, on HSE06's bands with spin–orbit coupling, as our own script fitted them to its levels and r²SCAN's", "program": "The DFT code and BoltzTraP2 26.3.1", "known_error": "In our tests on five undoped semimetals at 300 K, it had the wrong sign in two, and missed the measured coefficients by 8 to 79 μV/K, while it gave another, Fe₂VAl, a false gap of about 1 eV. In later tests with the DFT code on ScAs and WSi₂, whose bands overlap by over 1 eV, it had the right signs, and missed their small coefficients by up to 7 μV/K. In our tests on 16 doped crystals with gaps under 1 eV in r²SCAN, it missed 66 measured coefficients by 20 μV/K in the median, and nine in ten by under 70. Our checks add no k-points between the lines that a note describes, so a value can occasionally be off by several times what they show, above all where many bands cross near an edge, as in a supercell."}, "notes": ["Each mass is that of one parabolic band with as many electrons and the same conductivity or Seebeck coefficient.", "The values without an axis are for grains of all orientations side by side.", "While one sign of carrier conducts, the coefficient depends on how the relaxation time changes with energy, and not on its length. The second set of values has scattering in proportion to the density of states, which in doped crystals missed measurements by more, nearly always falling short, and sometimes had the wrong sign.", "The highest power factor is sought among the dopings of 10¹⁷ to 10²¹ per cm³ that give the coefficient the carriers' own sign, and leave the Fermi level within 0.5 eV of the gap.", "Doping only moves the Fermi level in the static crystal's bands, which is crude at 10²¹ per cm³. Phonon drag and polarons are left out, and whether the crystal can be so doped or so heated isn't calculated.", "The remaining notes are on the crystal's structure and ground state.", "The ground state's two gaps alone don't show whether spin–orbit coupling has inverted the bands."], "caution": "The crystal's structure or ground state is in some doubt; see the notes after the results.", "structure": {"cell": {"a": 4.585, "c": 9.327}, "sites": [["Rh", "4e", 0, 0, 0.3331], ["Te", "2a", 0, 0, 0], ["O", "4f", 0.3017, 0.3017, 0], ["O", "8j", 0.3094, 0.3094, 0.3373]], "relaxed_in": "r²SCAN", "starting_structure": "a calculated one from the Materials Project"}, "values": {"net_doping_per_cm3": [1e+18, 1e+19, 1e+20, 1e+21], "seebeck_coefficient_microvolt_per_K": {"300 K": [-589, -392, -201, -54], "600 K": [-670, -472, -276, -99], "900 K": [-712, -516, -318, -131]}, "seebeck_coefficient_with_scattering_by_density_of_states_microvolt_per_K": {"300 K": [-543, -347, -164, -39], "600 K": [-635, -437, -244, -80], "900 K": [-683, -486, -290, -111]}, "seebeck_coefficient_by_axis_microvolt_per_K": {"a": {"300 K": [-591, -393, -203, -53], "600 K": [-671, -472, -276, -98], "900 K": [-712, -516, -318, -131]}, "c": {"300 K": [-551, -354, -165, -65], "600 K": [-651, -453, -262, -110], "900 K": [-707, -513, -318, -141]}}, "conductivity_over_relaxation_time_1e18_per_ohm_m_s": {"300 K": [0.038, 0.38, 3.7, 33], "600 K": [0.035, 0.35, 3.5, 32], "900 K": [0.034, 0.33, 3.3, 31]}, "conductivity_over_relaxation_time_by_axis_1e18_per_ohm_m_s": {"a": {"300 K": [0.054, 0.54, 5.3, 48], "600 K": [0.051, 0.51, 5.1, 47], "900 K": [0.049, 0.48, 4.8, 45]}, "c": {"300 K": [0.0048, 0.048, 0.42, 2.8], "600 K": [0.0035, 0.035, 0.34, 2.9], "900 K": [0.0032, 0.032, 0.31, 2.9]}}, "undoped_seebeck_coefficient_microvolt_per_K": {"900 K": -697}, "undoped_seebeck_coefficient_with_scattering_by_density_of_states_microvolt_per_K": {"900 K": -872}, "undoped_seebeck_coefficient_by_axis_microvolt_per_K": {"a": {"900 K": -712}, "c": {"900 K": -336}}, "undoped_conductivity_over_relaxation_time_1e18_per_ohm_m_s": {"900 K": 0.0024}, "undoped_conductivity_over_relaxation_time_by_axis_1e18_per_ohm_m_s": {"a": {"900 K": 0.0034}, "c": {"900 K": 0.00029}}, "undoped_carriers_of_each_sign_per_cm3": {"900 K": 6.2e+16}, "fermi_level_above_the_conduction_band_bottom_eV": {"300 K": [-0.11, -0.05, 0.02, 0.17], "600 K": [-0.28, -0.16, -0.03, 0.16], "900 K": [-0.46, -0.28, -0.1, 0.14]}, "conductivity_mass_in_electron_masses": {"300 K": [0.75, 0.75, 0.76, 0.86], "600 K": [0.8, 0.8, 0.81, 0.88], "900 K": [0.84, 0.84, 0.85, 0.91]}, "seebeck_mass_in_electron_masses": {"300 K": [2.1, 2.1, 2.1, 1.8], "600 K": [2.0, 2.0, 1.9, 1.8], "900 K": [1.8, 1.8, 1.8, 1.7]}, "highest_power_factor_over_relaxation_time_1e10_W_per_m_K2_s": {"300 K": 16, "600 K": 36, "900 K": 55}, "doping_at_that_power_factor_per_cm3": {"300 K": 2e+20, "600 K": 4e+20, "900 K": 7e+20}, "seebeck_coefficient_at_that_power_factor_microvolt_per_K": {"300 K": -149, "600 K": -158, "900 K": -163}, "gap_of_these_bands_eV": 1.5}, "ground_state": {"method": "r²SCAN", "program": "dft", "energy_above_hull_meV_per_atom": 4, "magnetic_order": "none"}, "notes_on_the_results": {"notes": ["The bands are r²SCAN's, corrected by a fit to HSE06's own levels at 36 k-points. Near the edges the fit misses a point that is left out of it by about 4 meV, on average.", "The bands have a gap of 1.50 eV, against a gap of 0.11 eV in r²SCAN with spin–orbit coupling.", "Within 0.3 eV of their bottom, the conduction bands have minima at M (one valley, shared by 2 bands). Valleys with a barrier of under 15 meV between them count as one. Where two bands cross, the interpolation can make the crossing look like a valley.", "The sums count the calculated bands' states within 1.2 eV of the band edges, with BoltzTraP2's limit on the Fermi function's argument (fd._FD_XMAX) set to 60. For the second set, our script finds the mean squared velocity at each energy in bins of 0.005 meV, on up to eight randomly shifted k-meshes.", "BoltzTraP2 interpolated the bands from 421 k-points that symmetry leaves distinct, and misses further points near the edges by about 1 meV. The crystal's lattice planes lie up to 9.3 Å apart, so each k-point near a band edge was put on a line of 12 across the zone, at right angles to those planes. As a check, the sums were repeated with lines of half as many, and with a Fourier series that is smoother from one line to the next, each time with other random shifts. That changes the given tables of Seebeck coefficients and conductivities by 1% or less, with a coefficient's size taken as at least 86 μV/K and at most 500.", "The undoped values hang on the gap, and the coefficient above all on the assumption that electrons and holes have the same relaxation time. At 900 K they hold only for a perfect crystal, since a real one's defects can outnumber so few carriers. At 300 and 600 K so few carriers cross the gap that they aren't given.", "The remaining notes are on the crystal's structure and ground state.", "In r²SCAN, a gap as narrow as this crystal's is often half the real one, or less."]}, "run_times": {"this_property": ["r²SCAN+SOC single point with band energies, 10 runs (18 atoms, 100 k-points): from 13 s (bands at 6 k-points) to 91 s (bands at 63 k-points) on 16 vCPUs, summing to 6.8 min.", "Gaussian-process model of a hybrid's correction to the bands, 3 runs: 2 s each on 4 vCPUs (Intel Xeon), summing to 6 s.", "HSE06+SOC single point with band energies, 3 runs (18 atoms, 18 k-points, light settings): from 92 s (bands at 9 k-points) to 2.0 min (bands at 12 k-points) on 16 vCPUs (AMD EPYC), summing to 5.3 min.", "BoltzTraP2, band interpolation and Boltzmann transport, 3 runs (18 atoms, 10 bands): from 14 s (305 irreducible k-points) to 18 s (421 irreducible k-points) on 4 vCPUs (Intel Xeon), summing to 47 s.", "BoltzTraP2, band interpolation and search for valleys (18 atoms, 10 bands, 238 irreducible k-points): 3 s on 4 vCPUs (Intel Xeon).", "Together these used 3.3 vCPU-hours."]}}